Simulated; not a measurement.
{"formula": "Ba2AuGa2", "space_group": "C2/c", "property": "electric field gradients and quadrupole couplings", "method": {"name": "r²SCAN", "program": "dft", "known_error": "These runs use's own PAW data, which differ from the ground state's."}, "notes": ["The gradients are for atoms at rest. Vzz is the tensor's principal value of largest size. A coupling is the size of eQVzz/h, for the isotope's tabulated quadrupole moment Q (Stone, IAEA, INDC(NDS)-0833, 2021).", "Spin–orbit coupling is left out, which can move the gradients at and beside Au. In our tests it moved some heavy elements' by next to nothing, and Bi's in Bi₂Se₃ by over half."], "caution": "Some of these results are doubtful; see the notes after them.", "structure": {"cell": {"a": 11.107, "b": 7.445, "c": 7.442, "beta": 109.64}, "sites": [["Ba", "8f", 0.1821, 0.0606, 0.1657], ["Au", "4e", 0, 0.7116, 0.25], ["Ga", "8f", 0.0564, 0.3716, 0.4374]], "relaxed_in": "r²SCAN", "starting_structure": "a calculated one from the Alexandria database"}, "values": {"sites": {"Ba": {"Vzz_1e21_V_per_m2": 9.37, "asymmetry": 0.95, "isotope": "137Ba", "quadrupole_coupling_size_MHz": 53.4, "highest_NQR_line_MHz": 30.5}, "Au": {"Vzz_1e21_V_per_m2": 20.0, "asymmetry": 0.69, "Vzz_axis": "at 81° to its shortest bond (to Ga)", "isotope": "197Au", "quadrupole_coupling_size_MHz": 265, "highest_NQR_line_MHz": 143}, "Ga": {"Vzz_1e21_V_per_m2": 4.2, "asymmetry": 0.83, "isotope": "69Ga", "quadrupole_coupling_size_MHz": 17.4, "highest_NQR_line_MHz": 9.61}}}, "ground_state": {"method": "r²SCAN", "program": "dft", "energy_above_hull_meV_per_atom": 91, "magnetic_order": "none"}, "notes_on_the_results": {"notes": ["By Löwdin's projections in the DFT code, Au's d orbitals hold 9.60 electrons, and dxy + dx²−y² − (dxz + dyz)/2 − dz² is −0.05, with z along the axis of Vzz. These counts move charge from anions to cations, so they compare only between sites with like neighbours, and to about 0.03 electron. A positive imbalance makes Vzz more positive, but uneven p orbitals, which aren't counted, often outweigh it.", "The gradient at Au is less sure than the known error says. Those of linear gold(I) were 11 to 38% too small, and those of square-planar gold(III) up to 1.9 mm/s off, most of all where the measured one is near zero.", "At Ba and Ga, a coarser mesh of k-points may change the gradient by up to a quarter, or by 0.04 × 10²¹ V/m² where it is small.", "Where the asymmetry is near 1, Vzz's sign and axis say little."]}, "run_times": {"this_property": ["r²SCAN single point with electric field gradients (10 atoms, 1,408 k-points): 40 s on 16 vCPUs (Intel Xeon).", "r²SCAN single point with electric field gradients on a coarser k-mesh as a check (10 atoms, 648 k-points): 52 s on 4 vCPUs (Intel Xeon).", "r²SCAN single point (10 atoms, 360 k-points): 14 s on 16 vCPUs (AMD EPYC).", "Together these used 18 vCPU-minutes."]}}